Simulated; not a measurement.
{"formula": "ZrSiS", "space_group": "P4/nmm", "property": "the optical frequencies, with the atoms that move in each", "method": {"name": "lattice dynamics at Γ, starting from the crystal as relaxed in r²SCAN-L", "program": "VASP 6.6.1", "run_in": "r²SCAN-L", "as_run": ["VASP calculated the vibrations at Γ from displacements in r²SCAN-L, for the relaxed crystal."], "in_general": "The harmonic frequencies at the zone centre of the primitive cell are calculated in the ground state's own method and magnetic order, for a metal or an insulator. They leave out the longitudinal shift, anharmonicity and the rest of the zone, so they can't show that a crystal is stable. Against 15 or more crystals' measurements, r²SCAN's and HSE06's highest frequency was typically 2 or 3% off, more if soft. Our DFT code gives the force constants, or VASP the forces on displaced atoms, from which our own scripts take them. The scripts impose the crystal's symmetry and the acoustic sum rule, and find the modes."}, "notes": ["VASP calculated the vibrations at Γ from displacements in r²SCAN-L, for the relaxed crystal."], "structure": {"origin_choice": 2, "cell": {"a": 3.553, "c": 8.115}, "sites": [["Zr", "2c", 0.25, 0.25, 0.2683], ["Si", "2a", 0.75, 0.25, 0], ["S", "2c", 0.25, 0.25, 0.6225]], "relaxed_in": "r²SCAN-L", "starting_structure": "a measured one from the Crystallography Open Database"}, "values": {"lowest_optical_vibration_at_Γ_in_cm⁻¹": 130, "highest_vibration_at_Γ_without_the_longitudinal_shift_in_cm⁻¹": 343}, "notes_on_the_results": {"notes": ["Optical vibrations at Γ in cm⁻¹, each with the element that has the largest share of its kinetic energy: 130 (×2, 85% Zr), 195 (×2, 77% Si), 196 (82% Zr), 266 (79% S), 275 (×2, 62% S), 299 (82% S), 300 (×2, 51% Si), 311 (100% Si), 328 (×2, 48% Si), 343 (78% Si).", "Each element's frequency in cm⁻¹, if one of its atoms moved in every primitive cell, all in step, with the other atoms held, as a root mean square over sites and directions: Zr 183, Si 274 and S 264. That leaves out the forces between an atom and its own copies, the nearest 3.6 Å away, so an atom that moved alone could be far faster. The root mean square of all the frequencies at Γ, with the three acoustic ones as zero, is 244 cm⁻¹."]}, "run_times": {"this_calculation": ["VASP, r²SCAN-L forces in one displaced cell for Γ phonons, 12 runs (6 atoms, 800 k-points): 1.7 to 3.8 min each on 16 vCPUs (AMD EPYC), summing to 34 min."]}}